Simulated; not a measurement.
{"material": "amorphous SiO₂/largely crystalline HfO₂ with an oxide layer of 75% Gd and 25% In", "family": "dipole layers between amorphous silica and largely crystalline hafnia", "design": {"dopant": "Gd", "codopant": "In", "share": 25}, "added_cations_1e14_per_cm2": {"Gd": 5.44, "In": 1.81}, "method": "Learned potentials made this structure. NEP89 quenched the two films, and PET-MAD relaxed them, and then, with every mass set to 25 u, melted the middle of the stack at 5000 K, held it at 3200 K for 4.5 ps, cooled it to 1400 K in 9 ps and then to 100 K, and relaxed it. r²SCAN in VASP at 420 eV (PAW, Γ point, dipole correction) then relaxed it for up to 12 steps, towards 0.12 eV/Å. Atoms tagged 0 stayed where the potentials put them, and those tagged 2 moved as one body. A threshold shift is the vacuum step of a blank, which is the same stack with a layer of HfO₂, less this stack's. The learned potential is poor for open 4f shells, so it melted Y in place of Gd, and only the DFT relaxation tells the two apart. There Gd is trivalent, with its 4f electrons held in the core, so their levels are left out of the gap. Our DFT code has no PAW file of Eu, Gd or Yb with 4f in the core, so VASP calculated these cells. The undoped ones are our DFT code's.", "check_against_measurements": "This method missed its check: for six elements, differences between mean shifts were 0.32 V off, where 0.25 was allowed and predicting no change gives 0.44. That supports a large change's direction, and not its size. The other quantities are unchecked. Measured with Gd alone, in other stacks: about −0.35 V from a cap of unknown dose, though +0.11 V without the gate's silicon overlayer (Caraveo-Frescas et al., Applied Physics Letters, 2012). No measured shift was compared for In.", "limits": "There is no silicon channel, gate metal or fixed charge, and the layer was put at the interface by hand. The potentials have no explicit long-range electrostatics. PET-MAD's energies favour large dipoles more than r²SCAN's do, so it probably exaggerates differences between layers. The slab's free faces can set its gap. The melt's height is fixed by an assumed volume for each oxide, which the added thickness mostly repeats.", "note": "This is one small glass. Its step scatters from glass to glass by 0.6 to 1.2 V, depending on the layer, so only the mean of many is a prediction. A state's shares are of its weight inside VASP's PAW spheres, and another division would give other shares.", "zero_of_the_shifts": "The blank only adds HfO₂ to HfO₂, which should shift nothing, yet its vacuum step lies 0.26 ± 0.05 V from that of the stack with no layer, for an unknown cause. So the zero of these shifts is unsure by about that much, and those from the blank were mostly more negative than the measured ones.", "threshold_shift_of_all_cells_V": {"mean": -0.324, "standard_error": 0.075, "cells": 127, "mean_from_the_stack_with_no_layer": -0.064}, "r2SCAN": {"vacuum_step_hafnia_less_silica_eV": -2.096, "slab_gap_eV": 3.781, "highest_filled_state_shares": {"O": 0.94, "Si": 0.01, "Hf": 0.0, "In": 0.01, "Gd": 0.05}, "lowest_empty_state_shares": {"O": 0.24, "Si": 0.01, "Hf": 0.48, "In": 0.18, "Gd": 0.09}, "threshold_shift_V": -0.29, "largest_force_left_eV_per_angstrom": 0.073, "dopants": {"Gd": {"effective_coordination_number": 5.44, "oxygen_bond_angstrom": 2.29, "share_of_its_oxygens_on_Si": 0.48, "share_of_its_oxygens_on_Hf": 0.64}, "In": {"effective_coordination_number": 5.42, "oxygen_bond_angstrom": 2.157, "share_of_its_oxygens_on_Si": 0.2, "share_of_its_oxygens_on_Hf": 0.7}}, "Si_O_Si_bridges": 41, "oxygens_on_one_Si": 14, "O_O_bonds": 0}, "structure_from_the_learned_potentials": {"cell_angstrom": [10.5, 10.5, 29.0], "elements": "O Si Si Si O O O Si O O O Si Si O Si O Si Si Si O Si O O Si O O O Si Si O O O O O Si O O Si O O Si O O O O Si O O Si O O O O Si O Si O O O Si Si O O Si O O O O O O O O Hf O O Hf O O O O Hf O O Hf Hf O Hf O O O Hf O Hf O O O O O Hf O Hf O O O Hf O O Hf O O Hf Hf O O Hf O O O O Hf Hf O O O O Hf O Hf O O Hf O O O Hf O O O Hf O Hf O O Hf O In O O O Gd O O Gd In O O O O Gd O O Gd Gd Gd", "tags": "11100011111001000110111001011001110001011000001100101011000001110010000121212211121221122211111221212111221211112122221122111122221211222222112111111111111111111111", "positions_angstrom": [[9.618, 8.475, 16.412], [4.115, 4.015, 11.527], [6.348, 7.436, 9.188], [1.159, 3.825, 5.999], [6.919, 7.622, 6.014], [6.469, 1.469, 6.236], [10.126, 3.931, 9.854], [9.441, 2.589, 10.537], [3.921, 1.783, 14.978], [7.662, 0.06, 11.222], [5.529, 8.612, 9.874], [8.874, 3.632, 6.324], [10.361, 4.846, 8.499], [3.041, 5.121, 11.875], [3.841, 4.795, 5.802], [1.033, 4.197, 7.585], [7.846, 0.888, 6.913], [7.207, 0.97, 9.981], [4.678, 9.964, 9.912], [4.77, 3.497, 5.404], [6.612, 5.728, 11.852], [9.996, 1.178, 9.934], [1.366, 10.101, 10.804], [8.081, 8.376, 6.898], [1.217, 0.791, 8.235], [8.164, 5.489, 12.149], [1.856, 8.238, 7.416], [9.805, 6.99, 15.723], [0.504, 0.003, 9.471], [8.982, 2.022, 6.618], [10.392, 9.069, 8.868], [5.695, 4.413, 11.855], [6.039, 6.62, 13.189], [4.76, 7.285, 15.343], [2.26, 1.358, 7.133], [3.602, 4.779, 7.402], [3.718, 9.927, 8.626], [9.154, 5.414, 13.416], [2.317, 4.683, 5.21], [7.791, 2.49, 10.322], [3.978, 1.348, 13.371], [7.567, 8.204, 8.458], [1.594, 2.268, 5.984], [10.159, 4.002, 5.372], [4.715, 6.122, 5.481], [6.066, 3.047, 6.287], [2.625, 0.427, 13.118], [5.569, 0.819, 9.894], [0.318, 7.854, 7.892], [0.245, 6.421, 8.665], [3.883, 9.785, 11.294], [8.157, 9.908, 6.357], [5.402, 0.556, 13.309], [4.162, 3.597, 8.344], [9.619, 2.466, 12.137], [5.35, 5.973, 14.58], [7.372, 3.883, 5.762], [3.384, 2.216, 7.945], [7.768, 0.681, 8.499], [3.17, 9.232, 7.25], [5.41, 7.195, 6.491], [4.071, 3.786, 9.917], [6.619, 6.444, 10.422], [2.412, 9.687, 12.002], [5.585, 6.609, 8.006], [2.811, 0.039, 6.356], [2.208, 8.277, 12.727], [9.612, 7.793, 6.771], [8.996, 4.578, 7.647], [4.389, 8.449, 6.559], [5.712, 3.369, 7.858], [4.172, 4.945, 14.263], [4.17, 0.253, 23.361], [5.357, 3.194, 17.122], [5.642, 0.254, 21.976], [3.06, 0.56, 19.656], [2.878, 9.011, 23.733], [8.163, 7.253, 21.782], [6.91, 1.798, 20.2], [6.83, 9.05, 20.064], [0.493, 1.979, 18.031], [8.166, 3.754, 21.783], [7.671, 9.663, 14.22], [4.17, 3.754, 23.364], [6.754, 5.507, 22.268], [1.861, 5.532, 20.223], [0.939, 4.913, 16.759], [5.638, 7.255, 21.974], [0.071, 2.003, 23.784], [0.071, 9.005, 23.787], [4.842, 6.198, 17.39], [9.53, 6.01, 19.689], [9.187, 4.089, 19.825], [9.566, 1.91, 19.537], [6.25, 5.371, 15.807], [2.917, 0.255, 21.776], [5.318, 9.003, 23.789], [1.903, 9.066, 20.072], [9.422, 3.754, 23.364], [4.299, 5.127, 19.086], [1.504, 5.508, 22.262], [1.622, 2.016, 20.091], [0.465, 4.016, 18.759], [7.378, 0.015, 17.847], [1.508, 2.006, 22.261], [0.386, 7.257, 21.971], [4.172, 7.831, 18.38], [6.758, 2.004, 22.269], [2.315, 3.044, 17.561], [1.715, 0.242, 18.156], [5.862, 9.15, 18.143], [0.36, 9.131, 18.146], [5.642, 3.755, 21.977], [6.962, 5.479, 20.21], [1.506, 9.006, 22.26], [0.391, 0.256, 21.97], [0.069, 5.505, 23.787], [5.316, 5.505, 23.79], [4.567, 0.146, 18.432], [2.634, 3.784, 19.507], [9.42, 7.255, 23.364], [8.168, 0.248, 21.784], [6.691, 7.236, 18.009], [5.615, 9.665, 16.148], [0.873, 6.637, 15.45], [8.257, 0.384, 19.638], [2.915, 3.756, 21.78], [9.425, 0.252, 23.363], [8.129, 5.507, 23.738], [8.131, 2.006, 23.739], [8.534, 0.004, 15.857], [2.875, 5.51, 23.733], [4.069, 2.356, 19.75], [7.911, 3.786, 18.404], [6.756, 9.004, 22.267], [2.911, 7.264, 21.778], [0.39, 3.757, 21.972], [2.879, 2.007, 23.732], [4.167, 7.256, 23.362], [5.319, 2.004, 23.79], [2.613, 7.246, 19.556], [1.242, 7.335, 18.142], [8.129, 9.004, 23.74], [7.984, 7.17, 19.662], [7.314, 1.671, 15.62], [3.59, 3.645, 15.861], [9.38, 9.011, 19.435], [3.027, 5.528, 16.892], [9.585, 0.971, 14.498], [0.126, 2.874, 14.062], [9.907, 0.361, 17.352], [8.959, 6.776, 14.333], [7.874, 3.826, 16.264], [5.417, 1.207, 16.492], [8.718, 4.078, 14.263], [10.254, 3.079, 16.436], [3.895, 2.606, 12.353], [0.177, 5.147, 13.012], [5.696, 8.991, 14.076], [1.693, 4.119, 15.016], [9.46, 5.702, 16.694], [7.807, 1.116, 13.04], [2.093, 6.127, 13.497], [5.892, 3.541, 19.353]]}, "structure_after_r2SCAN": {"cell_angstrom": [10.5, 10.5, 29.0], "elements": "O Si Si Si O O O Si O O O Si Si O Si O Si Si Si O Si O O Si O O O Si Si O O O O O Si O O Si O O Si O O O O Si O O Si O O O O Si O Si O O O Si Si O O Si O O O O O O O O Hf O O Hf O O O O Hf O O Hf Hf O Hf O O O Hf O Hf O O O O O Hf O Hf O O O Hf O O Hf O O Hf Hf O O Hf O O O O Hf Hf O O O O Hf O Hf O O Hf O O O Hf O O O Hf O Hf O O Hf O In O O O Gd O O Gd In O O O O Gd O O Gd Gd Gd", "tags": "11100011111001000110111001011001110001011000001100101011000001110010000121212211121221122211111221212111221211112122221122111122221211222222112111111111111111111111", "positions_angstrom": [[9.65, 8.981, 16.237], [4.172, 4.304, 11.468], [6.311, 7.491, 9.161], [1.159, 3.825, 5.999], [6.919, 7.622, 6.014], [6.469, 1.469, 6.236], [10.162, 3.946, 9.843], [9.456, 2.623, 10.489], [3.778, 2.143, 14.92], [7.538, 0.174, 11.269], [5.551, 8.701, 9.87], [8.874, 3.632, 6.324], [10.361, 4.846, 8.499], [3.28, 5.587, 11.695], [3.841, 4.795, 5.802], [1.033, 4.197, 7.585], [7.846, 0.888, 6.913], [7.177, 1.03, 9.959], [4.694, 10.051, 9.885], [4.77, 3.497, 5.404], [6.649, 5.877, 11.809], [9.97, 1.184, 9.931], [1.398, 10.198, 10.766], [8.081, 8.376, 6.898], [1.217, 0.791, 8.235], [8.228, 5.776, 12.018], [1.856, 8.238, 7.416], [9.847, 7.48, 15.538], [0.488, 0.017, 9.45], [8.982, 2.022, 6.618], [10.392, 9.069, 8.868], [5.783, 4.514, 11.886], [6.092, 6.856, 13.071], [4.682, 7.648, 15.117], [2.26, 1.358, 7.133], [3.602, 4.779, 7.402], [3.718, 9.927, 8.626], [9.264, 5.804, 13.249], [2.317, 4.683, 5.21], [7.803, 2.542, 10.303], [3.89, 1.732, 13.321], [7.567, 8.204, 8.458], [1.594, 2.268, 5.984], [10.159, 4.002, 5.372], [4.715, 6.122, 5.481], [6.066, 3.047, 6.287], [2.6, 0.754, 13.004], [5.547, 0.925, 9.794], [0.318, 7.854, 7.892], [0.245, 6.421, 8.665], [3.952, 9.967, 11.314], [8.157, 9.908, 6.357], [5.351, 1.025, 13.241], [4.162, 3.597, 8.344], [9.652, 2.616, 12.085], [5.372, 6.322, 14.462], [7.372, 3.883, 5.762], [3.384, 2.216, 7.945], [7.768, 0.681, 8.499], [3.17, 9.232, 7.25], [5.41, 7.195, 6.491], [4.105, 3.866, 9.908], [6.543, 6.471, 10.351], [2.452, 9.946, 11.978], [5.585, 6.609, 8.006], [2.811, 0.039, 6.356], [2.286, 8.598, 12.794], [9.612, 7.793, 6.771], [8.996, 4.578, 7.647], [4.389, 8.449, 6.559], [5.712, 3.369, 7.858], [4.248, 5.229, 14.18], [4.151, 0.85, 23.124], [5.416, 3.593, 16.915], [5.624, 0.851, 21.74], [3.024, 1.153, 19.444], [2.859, 9.608, 23.497], [8.144, 7.849, 21.545], [6.904, 2.326, 19.973], [6.803, 9.618, 19.854], [0.451, 2.518, 17.917], [8.147, 4.35, 21.546], [7.622, 10.046, 14.203], [4.152, 4.351, 23.127], [6.736, 6.103, 22.031], [1.846, 6.111, 20.009], [0.94, 5.414, 16.58], [5.619, 7.852, 21.737], [0.052, 2.6, 23.548], [0.052, 9.602, 23.55], [4.801, 6.768, 17.186], [9.504, 6.587, 19.508], [9.228, 4.667, 19.652], [9.55, 2.508, 19.432], [6.271, 5.861, 15.743], [2.898, 0.852, 21.539], [5.299, 9.599, 23.553], [1.839, 9.64, 19.849], [9.404, 4.35, 23.128], [4.285, 5.671, 18.863], [1.485, 6.105, 22.026], [1.598, 2.602, 19.894], [0.473, 4.579, 18.574], [7.273, 0.543, 17.622], [1.489, 2.602, 22.024], [0.368, 7.854, 21.735], [4.121, 8.37, 18.186], [6.739, 2.601, 22.033], [2.298, 3.533, 17.428], [1.664, 0.812, 17.953], [5.79, 9.674, 17.978], [0.357, 9.68, 18.04], [5.624, 4.352, 21.74], [6.908, 6.093, 19.997], [1.488, 9.603, 22.023], [0.373, 0.852, 21.734], [0.05, 6.102, 23.55], [5.297, 6.102, 23.553], [4.517, 0.664, 18.285], [2.634, 4.369, 19.306], [9.401, 7.851, 23.127], [8.15, 0.845, 21.547], [6.64, 7.798, 17.813], [5.463, 10.044, 15.982], [0.913, 7.12, 15.298], [8.266, 0.947, 19.375], [2.896, 4.353, 21.543], [9.406, 0.848, 23.126], [8.11, 6.103, 23.501], [8.113, 2.603, 23.502], [8.555, 0.394, 15.767], [2.856, 6.107, 23.496], [4.035, 2.92, 19.56], [7.961, 4.343, 18.242], [6.737, 9.601, 22.03], [2.892, 7.86, 21.541], [0.371, 4.353, 21.735], [2.86, 2.604, 23.496], [4.148, 7.853, 23.125], [5.3, 2.601, 23.553], [2.578, 7.815, 19.35], [1.214, 7.903, 17.961], [8.11, 9.6, 23.503], [7.961, 7.742, 19.448], [7.337, 2.081, 15.375], [3.59, 4.049, 15.797], [9.337, 9.529, 19.28], [2.984, 6.024, 16.757], [9.666, 1.305, 14.481], [0.218, 3.2, 13.956], [9.734, 0.89, 17.438], [9.045, 7.196, 14.126], [7.88, 4.249, 16.089], [5.446, 1.611, 16.251], [8.843, 4.476, 14.119], [10.26, 3.535, 16.301], [3.694, 3.011, 12.36], [0.274, 5.533, 12.808], [5.641, 9.382, 13.86], [1.717, 4.571, 14.897], [9.478, 6.207, 16.516], [7.802, 1.49, 12.976], [2.206, 6.464, 13.377], [5.905, 4.092, 19.13]]}, "run_times": ["melt and quench of 2 cells with the learned potential PET-MAD, 64 runs (164 atoms): 2,525 to 8,018 s each on 4 vCPUs (AMD EPYC, Intel Xeon).", "r²SCAN relaxation in VASP, 128 runs (164 atoms): 1,011 to 12,956 s each on 16 vCPUs (AMD EPYC, Intel Xeon).", "HSE06 single point in VASP, 4 runs (164 atoms): 1,352 to 2,880 s each on 16 vCPUs (AMD EPYC)."]}